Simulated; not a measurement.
{"formula": "Nd2Cu2O5", "space_group": "Pbam", "property": "lattice thermal conductivity", "of": {"temperature_K": 300}, "method": {"name": "the phonons' Boltzmann equation with three-phonon, four-phonon and isotope scattering but none by spins, and wave-like tunnelling between branches, on forces from r²SCAN", "program": "Our DFT code, phono3py 4.13 and FourPhonon 1.3, with our own scripts for the force constants", "known_error": "In our test of r²SCAN near 300 K on 7 crystals with such strongly damped phonons, it was typically a factor of 1.4 from the measured value, and mostly too low. None of those was a metal or a magnet, or held hydrogen."}, "notes": ["The conductivity is a mean over directions, for the perfect lattice as it is at 0 K, whether or not that survives to this temperature.", "The force constants were fitted to the forces in 40 randomly displaced supercells, with Born charges found by perturbation theory in our DFT code with PBEsol+U, on the crystal as relaxed in that, with a U of 7 eV on Cu.", "The forces are those of the antiferromagnetic state that was calculated, at 0 K. Heat that the spins carry is left out, and so is their scattering of phonons. That scattering would lower the lattice's part, above all where the spins are disordered. In our test at 300 K, MnF₂, MnO and MnTe, and NiO and Fe₂O₃ with a U, came out at 0.7 to 1.4 times their measured conductivities, but Cr₂O₃ at 3.4 times.", "The strongest bonds set the cubic forces' share, which says little of a loosely held atom.", "The carriers' medians are weighted by the heat that each mode carries, and that of the free path needn't be the product of the other two. These medians follow whichever modes still carry the heat, so more scattering can raise them.", "Branches are counted from the lowest at each wavevector.", "The phonons' mesh has 385 wavevectors, and a listed mode's share of the heat is that of all its equivalent wavevectors together. The modes nearest Γ also stand for the longer waves that the mesh misses, so their shares, and those of the lowest frequencies, depend on the mesh.", "Tunnelling between branches is in the conductivity, and is left out of the shares of the heat and of the medians.", "The 4f levels of Nd, which scatter phonons and hold heat in a real crystal, are left out.", "An element's sites are numbered in the order in which the structure lists them.", "The heat capacity and the diffusivity too are the vibrations' alone.", "Wavevectors q are in the reciprocal axes of the conventional cell.", "Our tests of these vibrations against measurement had no crystal with a partly filled 4f shell in the core.", "The remaining notes are on the crystal's structure and ground state.", "Nd is calculated as trivalent, with its 4f electrons held in the core, so their moment and levels are left out. Its PAW file is pslibrary's, regenerated with an added f projector that was set by agreement with VASP.", "r²SCAN can choose the wrong magnetic order, or give one to a crystal that really has none."], "caution": "Some of these results are doubtful; see the notes after them.", "values": {"conductivity_W_per_m_K": 2.7, "conductivity_by_axis_W_per_m_K": {"a": 2.3, "b": 2.1, "c": 3.6}, "isotopically_pure_conductivity_W_per_m_K": 2.7, "conductivity_in_100_nm_grains_W_per_m_K": 2.3, "conductivity_by_axis_within_one_100_nm_grain_W_per_m_K": {"a": 1.9, "b": 1.8, "c": 3.2}, "frequency_below_which_heat_is_carried_in_100_nm_grains_cm-1": {"50%": 78, "90%": 313}, "percent_of_heat_by_the_lowest_three_branches_in_100_nm_grains": 48, "lattice_thermal_diffusivity_mm2_per_s": 0.93, "isochoric_heat_capacity_MJ_per_m3_K": 2.88, "heat_carriers": {"median_free_path_nm": 7.0, "median_speed_km_per_s": 2.5, "median_lifetime_ps": 2.8, "percent_of_heat_capacity_that_carries_half_the_heat": 1.3}, "frequency_below_which_heat_is_carried_cm-1": {"50%": 63, "90%": 290}, "percent_of_heat_by_frequency_cm-1": {"0 to 50": 38, "50 to 100": 28, "100 to 150": 9, "150 to 200": 7, "200 to 250": 6, "250 to 300": 4, "300 to 350": 3, "350 to 400": 1, "400 to 450": 1, "over 450": 4}, "percent_of_heat_by_branch": {"1": 20, "2": 21, "3": 16, "4": 4, "5": 3, "6": 3, "7 to 54": 34}, "modes_that_carry_the_most_heat": [{"branch": 3, "at": "q = (1/7, 0, 0)", "equivalent_wavevectors": 2, "frequency_cm-1": 37, "speed_km_per_s": 4.1, "lifetime_ps": 19, "percent_of_heat": 3.0}, {"branch": 2, "at": "q = (0, 0, 1/11)", "equivalent_wavevectors": 2, "frequency_cm-1": 26, "speed_km_per_s": 3.2, "lifetime_ps": 28, "percent_of_heat": 2.6}, {"branch": 2, "at": "q = (0, 1/5, 0)", "equivalent_wavevectors": 2, "frequency_cm-1": 21, "speed_km_per_s": 3.1, "lifetime_ps": 35, "percent_of_heat": 2.4}, {"branch": 2, "at": "q = (1/7, 0, 0)", "equivalent_wavevectors": 2, "frequency_cm-1": 27, "speed_km_per_s": 3.1, "lifetime_ps": 25, "percent_of_heat": 2.4}, {"branch": 1, "at": "q = (0, 1/5, 0)", "equivalent_wavevectors": 2, "frequency_cm-1": 19, "speed_km_per_s": 2.8, "lifetime_ps": 44, "percent_of_heat": 2.4}, {"branch": 1, "at": "q = (0, 0, 1/11)", "equivalent_wavevectors": 2, "frequency_cm-1": 23, "speed_km_per_s": 2.9, "lifetime_ps": 30, "percent_of_heat": 2.3}, {"branch": 3, "at": "q = (1/7, 1/5, 0)", "equivalent_wavevectors": 4, "frequency_cm-1": 57, "speed_km_per_s": 5.0, "lifetime_ps": 6.2, "percent_of_heat": 2.3}, {"branch": 2, "at": "q = (1/7, 1/5, 0)", "equivalent_wavevectors": 4, "frequency_cm-1": 32, "speed_km_per_s": 2.9, "lifetime_ps": 16, "percent_of_heat": 2.0}], "heat_capacity_weighted_anharmonic_linewidth_percent_of_frequency": 4.4, "cubic_forces_at_classical_thermal_displacements_percent_of_harmonic": 16, "four_phonon_percent_of_heat_carrying_phonons_scattering": 8, "tunnelling_percent_of_conductivity": 20}, "structure": {"cell": {"a": 5.667, "b": 10.08, "c": 3.769}, "sites": [["Nd", "4g", 0.1504, 0.1491, 0], ["Cu", "4h", 0.1902, 0.4053, 0.5], ["O", "2b", 0, 0, 0.5], ["O", "4g", 0.2231, 0.3998, 0], ["O", "4h", 0.0857, 0.7067, 0.5]], "relaxed_in": "r²SCAN", "starting_structure": "a calculated one from the Materials Project"}, "ground_state": {"method": "r²SCAN", "program": "our DFT code", "energy_above_hull_meV_per_atom": 31, "magnetic_order_without_4f_moments": "antiferromagnetic"}, "notes_on_the_results": {"notes": ["The conductivity would be 7% higher without four-phonon scattering, and unchanged in the relaxation-time approximation.", "Our own correction for the longest sound waves, which phono3py's mesh samples poorly, gives 11% of the conductivity.", "The grains' walls are taken to scatter every phonon. The conductivity in grains includes 0.53 W/(m K) of tunnelling, which was calculated again with the walls' scattering added to the modes' widths. The values by axis within one grain include tunnelling.", "Tunnelling isn't calculated again for the mean values without four-phonon scattering and with one isotope of each element, but is held at 0.53 W/(m K).", "By the fitted force constants, the lowest optical mode at Γ is 66 cm⁻¹, moving the atoms mostly along c, with 85% of its kinetic energy on Nd; and the lowest mode of the waves that double the cell, at q = (1/2, 0, 1/2), is 40 cm⁻¹, with 74% of its kinetic energy on Nd and 25% on O (16% on O2). Under 40 cm⁻¹ the fit can be off by tens of cm⁻¹, and can hide a weak instability. A mode can be low because its atoms are heavy, so these shares needn't show which atom is held most loosely.", "At 300 K its phonons are strongly damped. Heat then also shifts their frequencies, which is left out, and can change the value by a third or more.", "A separate calculation of its harmonic spectrum, by frozen waves, found no imaginary mode at its own wavevectors.", "The remaining notes are on the crystal's structure and ground state.", "Another structure of this formula, one from Alexandria in space group C2/m, lies 5 meV per atom below the crystal.", "Without a U, the gap in r²SCAN of a compound with moments on an open d shell can be several times too narrow."]}, "run_times": {"this_property": ["Drawing of randomly displaced supercells: 3 s on 4 vCPUs (AMD EPYC).", "Our DFT code, r²SCAN single point, 44 runs (spin-polarised): from 44 s (108 atoms, 6 k-points) to 3.9 min (180 atoms, 6 k-points) on 16 vCPUs, summing to 80 min.", "Our DFT code, PBEsol+U single point, 2 runs (36 atoms, 24 k-points, spin-polarised): 40 s each on 4 vCPUs (AMD EPYC).", "Our DFT code, PBEsol+U single point (36 atoms, 90 k-points, spin-polarised): 36 s on 16 vCPUs (Intel Xeon).", "Our DFT code, PBEsol+U search for the lowest filling of the orbitals (36 atoms, 8 k-points, spin-polarised, light settings): 25 s on 4 vCPUs (AMD EPYC).", "Our DFT code, PBEsol+U relaxation (36 atoms, 24 k-points, spin-polarised, 8 steps): 1.7 min on 16 vCPUs (AMD EPYC).", "Our DFT code, PBEsol+U single point with band energies, 3 runs (36 atoms, 90 k-points, spin-polarised): from 35 s (bands at 24 k-points) to 52 s (bands at 57 k-points) on 16 vCPUs (AMD EPYC), summing to 2.0 min.", "Our DFT code, PBEsol+U DFPT permittivity and Born charges with their ground state (36 atoms, 48 k-points, 192-point k-mesh for the field's response in a reduced basis, spin-polarised): 13 min on 32 vCPUs (Intel Xeon).", "phono3py and FourPhonon, phonon Boltzmann transport with three-phonon scattering and randomly sampled four-phonon processes, after a fit of force constants to given forces (18 atoms, 385 three-phonon q-points): 3.5 min on 16 vCPUs (Intel Xeon).", "Together these used 30 vCPU-hours."]}}